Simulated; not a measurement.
{"formula": "TaNb5Te12", "space_group": "C2/m", "property": "orbital make-up of the electronic states", "method": {"name": "r²SCAN+rVV10, with Löwdin's projections of the states", "program": "our DFT code", "known_error": "In our tests on 61 crystals, our DFT code and VASP agreed within 0.05 eV on a centre and 1 point on a share nine times in ten, but another choice of orbitals often changes a share by 10 to 60% of itself, and typically moves a centre by 0.1 eV, or by 0.3 for an early metal's d and 0.7 for a metal's p."}, "notes": ["Our DFT code projects the states on free atoms' orbitals, made orthogonal by Löwdin's method, and our own script averages over energy, so counts and shares are approximate.", "A shell's centre is the mean energy of the middle 80% of its filled states, over all its element's atoms, and its marks are the means around their 10% and 90% points. Its count includes its share of the bonds, so a formally empty shell has one too.", "Energies are from the Fermi level, and states are counted down to −17 eV. A shell may have gaps between its marks, so its centre is a mean and needn't be a level. Weight in a distant band can pull a mark far out, and the centre too.", "Densities of states are of both spins, and are converged to about 5%, except beside narrow peaks and in dips. Those at the Fermi level are averaged over about 0.1 eV, so beside a steep edge they take in its tail.", "The rest of the states lies in shells that aren't named, such as most elements' outer s, or in no orbital, as between the atoms. Most metals' empty p shells aren't projected on, so their neighbours' counts and shares take in part of that weight.", "These states are calculated without spin–orbit coupling, which would split Ta 5d and Te 5p."], "caution": "The crystal's structure or ground state is in some doubt; see the notes after the results.", "structure": {"cell": {"a": 6.393, "b": 11.056, "c": 14.142, "beta": 98.7}, "sites": [["Ta", "2a", 0, 0, 0], ["Nb", "2d", 0, 0.5, 0.5], ["Nb", "4g", 0, 0.3333, 0], ["Nb", "4h", 0, 0.1666, 0.5], ["Te", "4i", 0.2104, 0, 0.6302], ["Te", "4i", 0.3751, 0, 0.1297], ["Te", "8j", 0.1226, 0.1659, 0.8702], ["Te", "8j", 0.2104, 0.3333, 0.6302]], "relaxed_in": "r²SCAN+rVV10", "starting_structure": "a calculated one from the Alexandria database"}, "values": {"filled_shells": {"Ta 5d": {"electrons_per_atom": 4.0, "centre_eV": -2.85, "lower_mark_eV": null, "upper_mark_eV": -0.5}, "Nb 4d": {"electrons_per_atom": 4.3, "centre_eV": -2.61, "lower_mark_eV": null, "upper_mark_eV": -0.3}, "Te 5s": {"electrons_per_atom": 1.8, "centre_eV": -11.5, "lower_mark_eV": -12.4, "upper_mark_eV": -7.6}, "Te 5p": {"electrons_per_atom": 4.2, "centre_eV": -3.17, "lower_mark_eV": -5.0, "upper_mark_eV": -1.2}}, "states_at_the_fermi_level_per_eV_per_atom": 0.57, "mean_states_per_eV_per_atom_in_ranges_from_the_fermi_level": {"−1.5 to 0 eV": 0.51, "−0.3 to 0 eV": 0.65, "0 to 0.3 eV": 0.58, "0 to 1.5 eV": 0.64}, "shares_at_the_fermi_level_percent": {"Nb 4d": 59, "Te 5p": 28, "Ta 5d": 10, "Te 5s": 1, "the rest": 3}, "states_at_the_fermi_level_per_eV_per_atom_of_its_element": {"Ta 5d": 0.99, "Nb 4d": 1.2, "Te 5s": 0.009, "Te 5p": 0.24}}, "ground_state": {"method": "r²SCAN+rVV10", "program": "our DFT code", "energy_above_hull_meV_per_atom": 36, "magnetic_order": "ferrimagnetic", "kind_of_order_is_decided_in_this_method": false}, "notes_on_the_results": {"notes": ["Part of Ta 5d lies far down, among the s bands, which pull its lower mark down to −7.4 eV, so that isn't given as a value.", "Part of Nb 4d lies far down, among the s bands, which pull its lower mark down to −6.9 eV, so that isn't given as a value.", "Within 1.5 eV of the Fermi level the density of states, per eV and atom and averaged over about 0.1 eV, is highest (1.11) at +1.35 eV. Within 1.5 eV of the Fermi level it is lowest (0.24) at +0.65 eV.", "The remaining notes are on the crystal's structure and ground state.", "The magnetic order is undecided, since the lowest states are too close to rank with confidence. DFT often gives a metal weak moments that the real one lacks, so this one's may not be real."]}, "run_times": {"this_property": ["Our DFT code, r²SCAN+rVV10 single point with density of states, 2 runs (18 atoms, 720-point k-mesh for the density of states, spin-polarised): 9.0 min (147 k-points) and 11 min (400 k-points) on 16 vCPUs (Intel Xeon).", "Our DFT code, r²SCAN+rVV10 single point with density of states (18 atoms, 147 k-points, 720-point k-mesh for the density of states, spin-polarised): 17 min on 32 vCPUs (Intel Xeon).", "Together these used 15 vCPU-hours."]}}